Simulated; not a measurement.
{"formula": "FeCl2", "space_group": "C2/m", "property": "relaxed structure and ground state", "method": {"name": "PBEsol", "program": "dft", "in_general": "The crystal is relaxed with density functional theory in a plane-wave PAW code, using PBEsol, a GGA functional, with spin. DFT starts from a learned potential's guess (PET-MAD or PET-OMat) where that lies near the starting structure, and from the starting structure too where the guess goes far. A few collinear magnetic orders are tried wherever a moment survives, and the relaxation keeps the starting symmetry unless such an order lowers it. All this is at 0 K, for perfectly ordered crystals, without zero-point energy, spin–orbit coupling, a Hubbard U or long-range dispersion forces.", "caveats": ["The ground state's runs didn't search the filling of the open d or f shell, so a state of lower energy, perhaps with a gap, may have been missed."]}, "caution": "Some of these results are doubtful; see the notes after them.", "structure": {"cell": {"a": 12.928, "b": 3.401, "c": 5.847, "beta": 99.94}, "sites": [["Fe", "4i", 0.2501, 0, 0.2104], ["Cl", "4i", 0.1288, 0, 0.8592], ["Cl", "4i", 0.3513, 0, 0.6321]], "relaxed_in": "PBEsol", "starting_structure": "a calculated one from the Materials Project", "before_relaxation": {"space_group": "R-3m", "cell": {"a": 3.526, "c": 18.275}, "sites": [["Fe", "3a", 0, 0, 0], ["Cl", "6c", 0, 0, 0.2579]]}}, "values": {"volume_Å3_per_atom": 21.1, "density_g_per_cm3": 3.32, "formation_energy_eV_per_atom": -0.742, "band_gap_eV": 0.0, "magnetic_order": "antiferromagnetic", "net_spin_moment_μB_per_formula_unit": 0.0, "largest_atomic_spin_moment_μB": 3.39}, "notes_on_the_results": {"notes": ["Relaxed FeCl₂: space group C2/m, 6 atoms in the primitive cell, 21.10 Å³ per atom, 3.32 g/cm³", "The crystal began in space group R-3m with 3 atoms in the primitive cell, and lost some of that symmetry.", "Neighbours: Fe has 6 Cl at 2.36 to 2.58 Å [FeCl₆ octahedron, angles 82 to 102°]. Cl1 has 3 Fe (1 at 2.36 and 2 at 2.39 Å). Cl2 has 3 Fe (2 at 2.42 and 1 at 2.58 Å). The shortest Fe–Fe distance is 2.99 Å.", "The strongest bonds, judged by their lengths, form layers, and the shortest contact between those is Cl–Cl at 3.96 Å.", "Formation energy: −0.742 eV per atom, from hcp Fe (space group P6_3/mmc, antiferromagnetic in PBEsol, unlike the real metal; PBEsol puts this form 37 meV per atom lower than bcc Fe) and Cl₂ molecules.", "Magnetism: antiferromagnetic, with no net moment. Spins are parallel out to 3.40 Å, and opposed in all of the Fe–Fe pairs at 3.79 Å. The spins form (001) layers 2.4 to 3.3 Å apart, two up and two down. The moments within atomic spheres, whose radii are about 0.4 of each atom's shortest bond and so grow with it, are Fe ±3.39, Cl2 ±0.08, Cl1 ±0.17 μB.", "This is the lowest state found from nine collinear starts. On the structure to which parallel spins first relaxed, rougher runs with fewer k-points give the states these energies in meV per Fe, by the share of Fe–Fe pairs that are opposed: none at 3.43 Å and all at 6.65 Å, −1.3; none at 3.43 Å and half at 6.65 Å, −0.7; parallel, 0; this order (1/3 at 3.43 Å and 1/6 at 6.65 Å), +53. With each relaxed and with the full k-points, this state lies 6.2 meV per Fe below parallel spins. The order that is lowest in the list ends 12.5 meV per Fe above this one. It seems to lack the change of structure that this one has. So that difference may be no coupling of the spins, and the pattern of the opposed spins is in doubt. The list leaves out further states, from +112 up.", "This order ends lower than in the list, after a relaxation that strains the crystal by up to 2.1% and shifts atoms by up to 0.24 Å.", "Parallel spins gain 7.9 meV per Fe by a distortion that changes the crystal's symmetry, to which an opposed order led, and the comparison allows for that.", "Band gap (PBEsol): none, or under 0.05 eV, as the valence and conduction bands touch or nearly do. They are at most 0.01 eV apart, and the search goes no further. The density of states at the Fermi level, averaged over about 0.1 eV, is 0.51 per eV per atom."], "on_the_method": {"caveats": ["The order that is lowest in the list ends 12.5 meV per Fe above this one. It seems to lack the change of structure that this one has. So that difference may be no coupling of the spins, and the pattern of the opposed spins is in doubt."]}}, "run_times": {"this_calculation": ["PBEsol single point, 14 runs: from 2 s (3 atoms, 196 k-points, spin-polarised) to 21 s (3 atoms, 1,600 k-points, spin-polarised, light settings) on 4 vCPUs, summing to 1.7 min.", "PBEsol single point, 2 runs (12 atoms, 400 k-points, spin-polarised, light settings): 16 to 27 s each on 16 vCPUs (Intel Xeon).", "PBEsol relaxation, 4 runs (3 atoms): from 2 s (432 k-points, 2 steps) to 98 s (578 k-points, spin-polarised, 12 steps) on 4 vCPUs, summing to 2.9 min.", "PBEsol relaxation, 7 runs (spin-polarised): from 22 s (3 atoms, 4,000 k-points, 6 steps) to 4.5 min (12 atoms, 180 k-points, 12 steps) on 16 vCPUs, summing to 9.8 min.", "PBEsol single point with band energies (12 atoms, 1,200 k-points, bands at 267 k-points, spin-polarised): 46 s on 16 vCPUs (AMD EPYC).", "Together these used 3.3 vCPU-hours."]}}